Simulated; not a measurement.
{"formula": "TlCoFeF6", "space_group": "P-1", "property": "relaxed structure and formation energy", "method": {"name": "r²SCAN+U (U = 2.3 eV on Co and 2.5 eV on Fe)", "program": "our DFT code", "known_error": "On oxides and halides with a U in our tests, it missed measured formation enthalpies by 0.03 eV per atom and volumes by 1% on average. Its competing phases and elements may have used any of our builds. Put on one zero, their energies agreed within 0.13 meV per atom in nine of ten, but about one magnetic run in fifty ended in another state."}, "notes": ["A learned potential took the relaxation's first steps, and DFT finished it. No distortion of lower symmetry was looked for, except any that an order of spins or orbitals brings, so the crystal may be unstable against one.", "The values with spin–orbit coupling rest on a further run, with no atom moved and the spins started along c. All the others leave it out. In our tests on six compounds, our DFT code and VASP differed by 0.01 eV per atom on average in the coupling's effect on the formation energy.", "The hull is built from a list of measured and predicted phases of these elements, in the same method. Most of those were relaxed by a learned potential and then loosely by DFT, which in a few left the potential's cell as it was.", "The energies of the metals with a U, and of O₂, F₂ and Cl₂, each have a shift that is fitted to measured formation enthalpies.", "In our tests on fluorides of Cr and Co, the method favoured the metal's higher valence by about 0.2 eV per metal atom, which bears on the energy above the hull.", "A label such as Co1 counts that element's sites, in the structure's order.", "The formation energy is relative to hcp Tl, Co's fitted energy, Fe's fitted energy and F₂'s fitted energy.", "Our list of phases has no other structure of this formula, so none was compared.", "In our tests on five chlorides and bromides, the gap in r²SCAN with a U was up to 1.5 eV too narrow. We have tested no fluoride, whose gap may be several eV too narrow.", "r²SCAN+U can choose the wrong magnetic order, or give one to a crystal that really has none.", "With a U, an order of the d orbitals can distort a crystal far more than it really does."], "caution": "Some of these results are doubtful; see the notes after them.", "structure": {"cell": {"a": 7.309, "b": 7.392, "c": 7.404, "alpha": 60.09, "beta": 60.59, "gamma": 60.62}, "sites": [["Tl", "2i", 0.3675, 0.3239, 0.3185], ["Co", "1a", 0, 0, 0], ["Co", "1d", 0.5, 0, 0], ["Fe", "1b", 0, 0, 0.5], ["Fe", "1c", 0, 0.5, 0], ["F", "2i", 0.0595, 0.0745, 0.6755], ["F", "2i", 0.0642, 0.6718, 0.0758], ["F", "2i", 0.0639, 0.6893, 0.6895], ["F", "2i", 0.3087, 0.3246, 0.9465], ["F", "2i", 0.3101, 0.9484, 0.3267], ["F", "2i", 0.3253, 0.9182, 0.9298]], "relaxed_in": "r²SCAN+U (U = 2.3 eV on Co and 2.5 eV on Fe)", "before_relaxation": {"source": "a calculated one from the Alexandria database", "space_group": "Imma", "cell": {"a": 7.325, "b": 7.541, "c": 10.526}, "sites": [["Tl", "4e", 0, 0.25, 0.5891], ["Co", "4c", 0.25, 0.25, 0.25], ["Fe", "4a", 0, 0, 0], ["F", "4e", 0, 0.25, 0.3326], ["F", "4e", 0, 0.25, 0.9409], ["F", "16j", 0.1917, 0.0487, 0.1224]]}}, "values": {"formation_energy_eV_per_atom": -2.403, "energy_above_hull_meV_per_atom": 18, "band_gap_eV": 1.94, "gap_is_direct": true, "least_direct_gap_eV": 1.94, "density_g_per_cm3": 5.04, "volume_Å3_per_atom": 15.87, "magnetic_order": "ferrimagnetic", "kind_of_order_is_decided_in_this_method": true, "net_moment_μB_per_formula_unit": 0.0, "formation_energy_with_spin_orbit_eV_per_atom": -2.38, "band_gap_with_spin_orbit_eV": 1.92, "dimensions_of_bonding": 3, "is_polar": false, "nearest_neighbours_Å": {"Fe–F": 1.92, "Co–F": 1.99, "Tl–F": 2.63}, "neighbours": {"Tl": "5 F at 2.63 to 2.99 Å [1 more F at 3.23 Å]", "Co1 and Co2": "6 F at 1.99 to 2.06 Å [CoF₆ octahedron, angles 84 to 96°]", "Fe1 and Fe2": "6 F at 1.92 to 1.96 Å [FeF₆ octahedron, angles 87 to 93°]", "F1, F2, F4 and F5": "1 Fe at 1.92 to 1.93 Å, 1 Co at 2.04 to 2.06 Å (Fe–F–Co 137 to 139°) and 1 Tl at 2.91 to 2.99 Å", "F3": "2 Fe at 1.96 Å (142° apart)", "F6": "2 Co at 1.99 and 2.00 Å (133° apart) and 1 Tl at 2.63 Å"}, "shortest_distances_of_other_pairs_Å": {"Tl–Co": 3.65, "Co–Co": 3.65, "Co–Fe": 3.7, "Fe–Fe": 3.7, "Tl–Fe": 3.77}, "lowest_mixture_of_other_formulas": [{"formula": "TlFeF4", "space_group": "C2/c", "share_of_atoms": 0.667, "formation_energy_eV_per_atom": -2.45, "structure_is_by_analogy": true}, {"formula": "CoF2", "space_group": "P4_2/mnm", "share_of_atoms": 0.333, "formation_energy_eV_per_atom": -2.363, "structure_is_from": "the Materials Project"}], "energy_above_that_mixture_meV_per_atom": 18}, "notes_on_the_results": {"notes": ["The crystal's relaxation moved far from the starting structure.", "The crystal's relaxation began in space group Imma with 18 atoms in the primitive cell, and didn't keep that symmetry.", "Through its 5 F, Tl shares a face with 1 Co, edges with 2 Fe, and corners with 3 Co. Through its 6 F, Co1 shares corners with 6 Tl, 2 Co (Co–F–Co 133°) and 4 Fe. Through its 6 F, Co2 shares faces with 2 Tl, and corners with 2 Co (Co–F–Co 133°) and 4 Fe. Through its 6 F, each Fe shares edges with 2 Tl, and corners with 4 Co and 2 Fe (Fe–F–Fe 142°).", "Its opposed Co and Fe moments are equal, as in an antiferromagnet, and it counts as ferrimagnetic only because no symmetry relates their sites.", "Occupations of the d shells' natural orbitals, out of 1 for each spin, with U = 2.3 eV on Co and 2.5 eV on Fe: Co1, majority 1.00 × 4, 0.99 and minority 1.00, 0.99, 0.09, 0.08, 0.03; Co2, majority 1.00 × 4, 0.99 and minority 1.00, 0.99, 0.09, 0.08, 0.03; Fe2, majority 0.99 × 5 and minority 0.22, 0.19, 0.08 × 2, 0.07; Fe1, majority 0.99 × 5 and minority 0.21, 0.19, 0.09, 0.08, 0.07.", "The electrons with a U may settle in several states, and this is the lowest that a search found in this cell. The orbitals with a U have less symmetry than the starting structure, and the atoms were free to follow.", "The band gap is direct, at the zone-boundary point k = (0, 0.5, 0). Both edges of the gap belong to the spin of the negative moments. The conduction bands are as low at the zone-boundary point k = (0, 0, 0.5), to within 0.01 eV. Here k is in the reciprocal axes of the conventional cell."]}, "run_times": {"relaxation_and_ground_state": ["The learned potential PET-OMat, first guess at the structure, which DFT may not use (18 atoms): 7 s on 4 vCPUs (Intel Xeon).", "Our DFT code, r²SCAN+U single point, 20 runs (18 atoms): from 13 s (3×3×3 k-mesh, light settings) to 46 s (36 k-points, spin-polarised) on 4 vCPUs (Intel Xeon), summing to 9.7 min.", "Our DFT code, r²SCAN+U single point, 10 runs (spin-polarised): from 6 s (18 atoms, 36 k-points) to 37 s (36 atoms, 18 k-points, light settings) on 16 vCPUs, summing to 2.8 min.", "Our DFT code, r²SCAN+U search for the lowest filling of the orbitals, 4 runs (18 atoms, spin-polarised, light settings): from 53 s to 10 min (both of those: 12 k-points) on 4 vCPUs (Intel Xeon), summing to 25 min.", "Our DFT code, r²SCAN+U relaxation, 10 runs (spin-polarised): from 7 s (18 atoms, 36 k-points, 3 steps) to 69 s (36 atoms, 18 k-points, 9 steps) on 16 vCPUs, summing to 4.1 min.", "Our DFT code, r²SCAN+U single point with band energies, 3 runs (18 atoms, spin-polarised): from 13 s (5×5×5 k-mesh, bands at 31 k-points) to 41 s (5×5×5 k-mesh, bands at 115 k-points) on 16 vCPUs, summing to 71 s.", "Our DFT code, r²SCAN+U+SOC single point with band energies (18 atoms, 3×3×3 k-mesh, bands at 17 k-points): 21 s on 16 vCPUs (AMD EPYC).", "Together these used 4.6 vCPU-hours."]}}